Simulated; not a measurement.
{"material": "amorphous Hf₇₆Al₁₉Nb₅ oxide", "nominal_atomic_percent": {"Al": 6.48, "Hf": 25.94, "Nb": 1.71, "O": 65.87}, "how_its_cells_were_made": "The learned potential PET-MAD-S 1.6 cooled 6 melts of about 99 atoms (starting temperature 4200 to 4500 K) at 91 to 99 K/ps, with its pressure corrected to DFT's, to 45% of their starting temperature, and then to 300 K in a few ps. VASP, in r²SCAN+rVV10 without spin, then relaxed each glass's atoms and volume at 0 K. Springs kept the hot anions from pairing. So fast a quench leaves more disorder than a real glass has, and the composition may really crystallise or unmix.", "cell": "Number 6 of 6. One cell's values scatter about the glass's.", "atoms_in_the_cell": {"Al": 6, "Hf": 25, "Nb": 2, "O": 64}, "structure": {"method": "A learned potential's quench, last relaxed in r²SCAN+rVV10 by our DFT code.", "cubic_cell_side_angstrom": 10.801, "positions_angstrom": {"Al": [[8.82, 1.91, 6.44], [1.22, 7.6, 5.18], [6.02, 0.13, 5.98], [0.97, 9.11, 3.12], [5.08, 1.76, 8.69], [8.03, 8.43, 10.47]], "Hf": [[9.81, 5.3, 10.17], [9.45, 9.92, 5.67], [6.76, 7.59, 6.38], [8.83, 10.54, 2.15], [7.24, 4.19, 1.17], [1.12, 5.02, 7.11], [5.28, 1.09, 0.9], [10.19, 7.77, 7.98], [5.54, 4.56, 6.88], [3.94, 8.98, 1.81], [8.19, 1.09, 9.76], [0.81, 10.45, 10.77], [3.66, 7.28, 7.32], [0.38, 5.55, 2.42], [2.0, 10.14, 7.45], [5.56, 3.01, 3.94], [7.34, 7.77, 2.98], [3.93, 5.04, 1.43], [2.02, 2.67, 9.86], [8.22, 4.84, 4.24], [0.02, 2.39, 4.34], [1.98, 7.41, 10.32], [10.26, 2.56, 1.13], [2.93, 4.42, 4.5], [5.52, 9.64, 9.18]], "Nb": [[6.24, 6.13, 9.43], [3.17, 0.65, 4.1]], "O": [[7.51, 5.88, 2.38], [0.58, 8.7, 9.52], [3.41, 9.02, 8.59], [0.48, 3.45, 2.64], [2.33, 5.2, 2.74], [2.42, 8.46, 6.23], [1.1, 7.34, 3.35], [5.49, 8.15, 2.7], [9.09, 7.32, 9.68], [0.13, 6.86, 6.34], [9.2, 3.27, 5.36], [7.12, 5.86, 7.7], [2.87, 0.35, 5.98], [1.2, 1.51, 0.67], [4.72, 4.79, 3.36], [7.66, 9.82, 9.45], [8.32, 8.61, 1.37], [6.4, 7.74, 10.42], [5.45, 2.95, 1.64], [9.66, 0.39, 0.14], [3.42, 2.51, 3.61], [5.87, 3.16, 8.18], [5.05, 6.47, 6.06], [7.46, 3.37, 3.07], [8.42, 9.48, 3.85], [0.54, 6.35, 0.43], [6.0, 9.22, 5.67], [7.61, 6.77, 4.76], [4.22, 0.23, 2.36], [2.0, 3.61, 8.13], [5.25, 0.29, 7.64], [6.73, 4.01, 5.38], [0.05, 3.5, 10.18], [4.26, 3.6, 5.74], [3.89, 1.77, 9.98], [8.6, 8.45, 6.9], [1.38, 0.96, 3.84], [9.61, 1.46, 2.83], [4.81, 9.88, 0.19], [2.1, 6.54, 8.47], [10.23, 0.99, 5.77], [0.23, 9.17, 4.71], [3.52, 7.0, 0.85], [7.74, 0.56, 6.05], [4.62, 5.64, 8.57], [10.37, 5.55, 8.29], [8.84, 1.94, 8.17], [0.01, 9.81, 1.87], [2.22, 9.16, 0.64], [7.07, 0.41, 1.49], [7.81, 5.06, 10.1], [2.48, 5.97, 5.82], [1.2, 3.72, 5.4], [2.77, 4.1, 0.22], [9.5, 4.6, 1.32], [0.05, 9.6, 7.23], [5.64, 7.93, 8.11], [2.69, 9.5, 3.4], [8.26, 2.6, 0.32], [10.03, 5.51, 3.97], [5.62, 5.18, 0.28], [6.2, 1.0, 9.83], [1.55, 0.57, 9.04], [5.26, 1.11, 4.74]]}}, "density": {"method": "The volume that VASP's r²SCAN+rVV10 gave after the learned potential's quench.", "known_error": "It was 4% from the measured density (root mean square) in 45 oxide glasses and dense films.", "g_per_cm3": 7.69}, "thermal_conductivity": {"method": "Calculated by the harmonic theory of Allen and Feldman, in r²SCAN+rVV10 without spin, by our plane-wave PAW DFT code. That relaxed the cell's atoms again at its volume, to 0.003 eV/Å, and found its force constants by perturbation theory, at 500 eV and Γ. They were interpolated to 4×4×4 wavevectors, with the long-ranged forces of the Born charges. A mode's diffusivity sums its couplings to the others by the heat flux, and we gave that sum's delta function a Gaussian's standard deviation of 1.2 meV, which is four spacings of the lower half of the modes. The modes have Bose–Einstein statistics, and the structure is frozen at every temperature. Anharmonicity, the long free paths of sound waves, any electrons' heat and a film's interfaces are left out.", "known_error": "It usually reads low, and it failed its check on films. For about 55 bulk oxide glasses at room temperature, it gave a median 0.8 of the measured value, and 0.65 to 1.1 for eight in ten. About a quarter of those were measured as diffusivities, which we multiplied by our own heat capacities. For 19 oxide and nitride films the median was 0.8 too, but that range was 0.5 to 1.6, and it predicted the changes between one laboratory's films no better than assuming none. In–Zn and In–Ga–Zn oxides read 0.45 to 0.75, and no oxide of Hf or Zr could be checked. Other temperatures are nearly unchecked, and the cold values can be much lower still, as Si₃N₄'s was at 100 K.", "at_300_k_w_per_m_k": 0.799, "along_x_y_and_z_at_300_k_w_per_m_k": [0.799, 0.788, 0.81], "by_temperature_w_per_m_k": {"100 K": 0.388, "150 K": 0.535, "200 K": 0.649, "250 K": 0.735, "300 K": 0.799, "400 K": 0.882, "500 K": 0.929, "600 K": 0.957}}, "dielectric_response": {"method": "Perturbation theory in r²SCAN+rVV10 by our DFT code, on a shifted 2×2×2 mesh, with the ions' part from the harmonic modes at Γ. One soft mode can dominate that part in a cell.", "known_error": "These weren't themselves checked against measurements. In 356 oxide cells both constants were a median 2% above those of a method in VASP, whose static constant erred by about 25% against measured oxides. That one was 1.6 to 1.8 times too high for five of nine films with much La or Zr, and only 0.4 to 0.6 of the four highest measured constants, those of Nb₂O₅, SrTa₂O₆, LaLuO₃ and a bismuth borate.", "electronic_dielectric_constant": 3.94, "static_dielectric_constant": 15.2, "mean_born_charges_e": {"Al": 2.93, "Hf": 4.91, "Nb": 5.72, "O": -2.37}}, "run_times": ["r²SCAN+rVV10 relaxation, perturbation theory with a field and Allen–Feldman sums in our DFT code (97 atoms): 711 s on 16 vCPUs (AMD EPYC)."]}